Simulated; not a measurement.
{"formula": "C10H8Br2N2Pb", "space_group": "C2/c", "property": "refractive index and optical absorption", "method": {"name": "r²SCAN+rVV10 by independent particles, moved to HSE06's gap, without excitons, local fields, phonons or spin–orbit coupling", "program": "dft", "known_error": "In our tests on 54 crystals with direct gaps over 1.2 eV, it missed the refractive index measured below the gap by 3% on average, while Abbe numbers were about a quarter too high, and absorption near the edge was often only half the measured."}, "notes": ["Local fields would lower the index and the absorption most for light polarised perpendicular to its chains. If p, d or f levels of Pb form a band edge, spin–orbit coupling mixes them, which can brighten a weak or forbidden transition, though not one that parity forbids, and can shrink the spread between polarisations.", "The onsets share the error of HSE06's gap. In our tests on 150 semiconductors to which it gave 1 to 4 eV, HSE06 missed the measured gap by 0.3 eV on average, and was up to about 1 eV too narrow in ionic ones.", "In our tests on five halides of Tl or Pb, HSE06's gap with the coupling was 0.4 to 1.0 eV narrower than the measured one.", "Coordinates of k are in the reciprocal axes of the conventional cell.", "The remaining notes are on the crystal's structure and ground state.", "Without spin–orbit coupling, the gap in r²SCAN+rVV10 of a halide of Tl or Pb is typically about 10% too narrow."], "caution": "Some of these results are doubtful; see the notes after them.", "values": {"refractive_index_at_long_wavelengths": 1.93, "electronic_permittivity": 3.71, "refractive_index_at_589_nm": 2.01, "refractive_index_at_589_nm_by_polarisation": {"at 37° from c": 1.82, "along b": 1.98, "at 50° from a": 2.2}, "birefringence_at_long_wavelengths": 0.322, "birefringence_at_589_nm": 0.378, "abbe_number": null, "onset_of_direct_absorption_at_1_per_μm_eV": 3.1, "onset_above_band_gap_eV": 0.39, "onset_of_direct_absorption_at_10_per_μm_eV": 4.03, "direct_absorption_at_589_nm_per_μm": 0, "efficiency_of_an_ideal_solar_cell_0.5_μm_thick_by_direct_absorption_percent": 3.8}, "structure": {"cell": {"a": 15.576, "b": 9.808, "c": 8.154, "beta": 102.27}, "sites": [["N", "8f", 0.0681, 0.2231, 0.3841], ["H", "8f", 0.0563, 0.1177, 0.8389], ["H", "8f", 0.157, 0.3313, 0.5589], ["H", "8f", 0.184, 0.1051, 0.072], ["H", "8f", 0.2369, 0.1242, 0.6902], ["Pb", "4e", 0, 0.4383, 0.25], ["C", "8f", 0.0385, 0.1012, 0.3209], ["C", "8f", 0.0795, 0.0189, 0.8883], ["C", "8f", 0.137, 0.2296, 0.5133], ["C", "8f", 0.1517, 0.0119, 0.0207], ["C", "8f", 0.1812, 0.1146, 0.5854], ["Br", "8f", 0.1268, 0.3884, 0.0238]], "relaxed_in": "r²SCAN+rVV10", "starting_structure": "a measured one from the Crystallography Open Database"}, "ground_state": {"method": "r²SCAN+rVV10", "program": "dft", "energy_above_hull_meV_per_atom": 187, "magnetic_order": "none"}, "notes_on_the_results": {"notes": ["Every transition is moved up by 0.68 eV, which makes the least direct gap 2.70 eV, as in HSE06. That is also its band gap.", "The transition across r²SCAN+rVV10's least direct gap, at the zone-boundary point k = (1, 0, 0), is weak: its Kane energy 2|p|²/m is 0.08 eV, as a mean over polarisations. The first transition at that point whose mean Kane energy is 1 eV or more lies 1.39 eV higher.", "Direct absorption that is under 1 per μm, but can still matter in a thick piece, begins at the least direct gap of 2.70 eV.", "Some polarisation reaches 1 per μm at 2.77 eV, and at 3.64 eV all of them do, a spread of 0.88 eV. The first polarisation lies at 16° from a and the last along c, 62° apart. In between, the strongest absorption falls back to 0.89 per μm, at 3.32 eV.", "Up to 10 eV, the mean ε₂, smoothed by 0.1 eV, has peaks of 4.7 at 4.3 eV, 7.1 at 6.2 eV and 1.8 at 8.2 eV.", "The mean index rises by 0.0713 from 656 to 486 nm, for an Abbe number of 14.1, which doesn't count, since the crystal absorbs at or near those wavelengths.", "Sunlight (AM1.5G) offers 4.0 mA/cm² above the band gap of 2.70 eV, of which a film 500 nm thick on a mirror, with no reflection at its front, absorbs 1.7. With only the radiative loss of a perfect absorber with that gap, a film's efficiency would be 3.8%.", "Spin–orbit coupling, which is left out, narrows the least direct gap by 0.07 eV, and may move the onsets by as much."]}, "run_times": {"this_property": ["HSE06 single point with band energies (46 atoms, 18 k-points, bands at 4 k-points): 25 s on 32 vCPUs (AMD EPYC).", "r²SCAN+rVV10 single point with independent-particle optics (46 atoms, 30 k-points, 15-point k-mesh for the optics, 218 bands, k·p interpolation between the k-points): 40 s on 16 vCPUs (AMD EPYC).", "r²SCAN+rVV10 single point with independent-particle optics (46 atoms, 30 k-points, 1 k-point for the optics, 64 empty bands): 27 s on 16 vCPUs (AMD EPYC).", "Together these used 31 vCPU-minutes."]}}